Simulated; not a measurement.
{"material": "amorphous Si₈₁Na₁₁B₈ oxide", "family": "silicate glasses and oxynitrides", "design": {"base": "Si", "second": "B", "second_percent": 8, "third": "Na", "third_percent": 11, "fourth": null, "fourth_percent": 0, "nitrogen": 0}, "nominal_atomic_percent": {"B": 2.86, "Na": 3.94, "O": 64.22, "Si": 28.98}, "method": "The learned potential PET-MAD-S 1.6 cooled 6 melts of about 100 atoms (starting temperature 4300 to 4500 K) at 120 K/ps, with its pressure corrected to DFT's, to 45% of their starting temperature, and then to 300 K in a few ps. r²SCAN+rVV10 then relaxed each glass's atoms and volume at 0 K. Springs kept the hot anions from pairing. So fast a quench leaves more disorder than a real glass has, and the composition may really crystallise or unmix. VASP then calculated the cells in r²SCAN+rVV10 at one k-point, without spin. A cell counts as relaxed if no force is over 0.15 eV/Å. A learned potential proposes how the ions follow a strain or a field, and directions in which it slides are pinned. That can leave one cell's modulus a fifth too high. The moduli are Voigt's averages, an upper bound. Neighbours are counted within 1.32 times the cation's usual distance to its three nearest anions, and their means are over the cations. The mean bond length averages each kind of bond's median. The formation energy is from the elements' crystals and molecules, whose runs had their own cutoff and k-meshes, with no correction. The electrons' responses are plain r²SCAN's. The spectrum is of independent electrons on a finer mesh, with the empty bands raised by HSE06's shift. Tauc's line is fitted where α is 30,000 to 200,000 per cm, and no gap is given where it ends well below the cells' lowest transitions. The index is at 633 nm, from ε∞ in a finite field, with that spectrum's dispersion.", "check_against_measurements": {"summary": "Against measurements on dense films and bulk glasses of oxides and oxynitrides, this method's mean error, and its root-mean-square error in a change, were: density 1% low and 5% (45 cases); Young's modulus 18% low and 21% (29 cases); index 1% high and 3% (34 cases); dielectric constant κ 3% low and 37% (76 cases); Tauc gap 13% low and 23% (31 cases, and 1 with no value). Over amorphous materials of all sorts, they were 1% high and 2% for 50 bond lengths, and 1% high and 13% for 53 coordination numbers. No formation energy or thermal conductivity was compared.", "properties": {"density": {"bar": "met", "least_change_taken_as_resolved": "12%"}, "Young's modulus": {"bar": "missed, with an error in a change of 21% (23% among films), against a bar of 11% and 64% for predicting no change", "least_change_taken_as_resolved": "26%"}, "refractive index": {"bar": "missed, with an error in a change of 4.1% among films, against a bar of 3.5% and 19% for predicting no change", "least_change_taken_as_resolved": "7%"}, "dielectric constant κ": {"bar": "missed, with an error in a change of 37% (45% among films), against a bar of 15% and 90% for predicting no change", "least_change_taken_as_resolved": "57%"}, "Tauc gap": {"bar": "missed, with an error in a change of 23%, against a bar of 9% and 39% for predicting no change", "least_change_taken_as_resolved": "26%"}, "mean bond length": {"bar": "missed, with an error in a change of 2.7% among films, against a bar of 2% and 22% for predicting no change", "least_change_taken_as_resolved": "4%"}, "mean coordination number": {"bar": "missed, with an error in a change of 13% (15% among films), against a bar of 10% and 69% for predicting no change", "least_change_taken_as_resolved": "17%"}}}, "density_g_per_cm3": {"mean": 2.249, "standard_error": 0.053, "cells": 6}, "youngs_modulus_gpa": {"mean": 56.829, "standard_error": 4.704, "cells": 6}, "refractive_index": {"mean": 1.476, "standard_error": 0.013, "cells": 4}, "static_dielectric_constant": {"mean": 4.387, "standard_error": 0.255, "cells": 4}, "tauc_gap_ev": {"mean": 7.453, "standard_error": 0.093, "cells": 4}, "mean_coordination": {"mean": 4.065, "standard_error": 0.041, "cells": 6}, "mean_bond_length_angstrom": {"mean": 1.725, "standard_error": 0.012, "cells": 6}, "formation_energy_ev_per_atom": {"mean": -2.892, "standard_error": 0.005, "cells": 6}, "reuss_lower_bound_on_youngs_modulus_gpa": 36.755, "neighbours": {"B": {"O": {"number": 3.118, "median_distance_angstrom": 1.371}}, "Na": {"O": {"number": 5.0, "median_distance_angstrom": 2.513}}, "O": {"B": {"number": 0.138, "median_distance_angstrom": 1.371}, "Na": {"number": 0.299, "median_distance_angstrom": 2.513}, "Si": {"number": 1.823, "median_distance_angstrom": 1.622}}, "Si": {"O": {"number": 4.034, "median_distance_angstrom": 1.622}}}, "spectrum": {"note": "Near and below the gap it includes the defect states that so fast a quench leaves.", "photon_energy_ev": [6.5, 7.0, 7.5, 8.0, 8.5, 9.0, 9.5, 10.0, 10.5], "epsilon_2": [0.024, 0.031, 0.055, 0.109, 0.17, 0.351, 0.651, 0.943, 1.217]}, "notes_on_the_results": {"remarks": ["HSE06's highest filled and lowest empty levels at Γ, which may be a defect's, lie 5.11, 5.46, 5.60, 5.46 eV apart in the cells. It puts the six levels on each side of the gap 1.08 eV further apart, on average, than r²SCAN does.", "Tauc's line is fitted to the cells' mean r²SCAN spectrum of independent electrons, raised by that much, where α is 30,000 to 200,000 cm⁻¹. α first reaches 10,000 cm⁻¹ at 7.25 eV and 100,000 cm⁻¹ at 9.10 eV.", "The cells' own indices are 1.448, 1.481, 1.507, 1.468, and those cells' mean density is 2.268 g/cm³."]}, "run_times": ["melt and quench on the learned potential PET-MAD-S 1.6 (with VASP's single points, to correct its pressure), 6 runs (98 to 102 atoms): 5,815 to 9,547 s each on 4 vCPUs (AMD EPYC).", "r²SCAN+rVV10 relaxation in VASP, 6 runs (98 to 102 atoms): 275 to 2,657 s each on 16 vCPUs (AMD EPYC, Intel Xeon).", "r²SCAN response to a field in VASP, 4 runs (98 to 102 atoms): 1,157 to 1,918 s each on 16 vCPUs (AMD EPYC).", "r²SCAN response to a field in VASP (again, by damped steps, as the Born charges had missed their sum rule), 3 runs (99 to 102 atoms): 965 to 1,435 s each on 16 vCPUs (Intel Xeon).", "r²SCAN+rVV10 force constants in VASP, 4 runs (98 to 102 atoms): 546 to 1,412 s each on 16 vCPUs (AMD EPYC, Intel Xeon).", "r²SCAN+rVV10 elastic constants in VASP, 6 runs (98 to 102 atoms): 1,599 to 2,388 s each on 16 vCPUs (AMD EPYC, Intel Xeon).", "HSE06 levels in VASP, 4 runs (98 to 102 atoms): 125 to 173 s each on 16 vCPUs (AMD EPYC).", "r²SCAN optical spectrum in VASP, 4 runs (98 to 102 atoms): 533 to 931 s each on 16 vCPUs (AMD EPYC)."]}